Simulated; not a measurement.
{"formula": "K4AuO4", "space_group": "I4/m", "property": "electric field gradients and quadrupole couplings", "method": {"name": "r²SCAN", "program": "dft", "known_error": "These runs use the DFT code's usual PAW data, as the ground state did."}, "notes": ["The gradients are for atoms at rest. Vzz is the tensor's principal value of largest size. A coupling is the size of eQVzz/h, for the isotope's tabulated quadrupole moment Q (Stone, IAEA, INDC(NDS)-0833, 2021).", "Spin–orbit coupling is left out, which can move the gradients at and beside Au. In our tests it moved some heavy elements' by next to nothing, and Bi's in Bi₂Se₃ by over half.", "The gradients are those of the magnetic state, whose order, uneven filling of the orbitals or slight distortion can give a site a gradient or an asymmetry that the structure's symmetry forbids. Where it makes a site's atoms differ, the largest is given. An NQR line leaves out the hyperfine field of that order, which would split it.", "The remaining notes are on the crystal's structure and ground state.", "The ground state's two gaps alone don't show whether spin–orbit coupling has inverted the bands.", "r²SCAN can choose the wrong magnetic order, or give one to a crystal that really has none."], "caution": "The crystal's structure or ground state is in some doubt; see the notes after the results.", "structure": {"cell": {"a": 7.816, "c": 5.411}, "sites": [["K", "8h", 0.2022, 0.4083, 0], ["Au", "2a", 0, 0, 0], ["O", "8h", 0.0784, 0.7588, 0]], "relaxed_in": "r²SCAN", "starting_structure": "a calculated one from the Alexandria database"}, "values": {"sites": {"K": {"Vzz_1e21_V_per_m2": 3.24, "asymmetry": 0.45, "isotope": "39K", "quadrupole_coupling_size_MHz": 4.72, "highest_NQR_line_MHz": 2.44}, "Au": {"Vzz_1e21_V_per_m2": 9.06, "asymmetry": 0.0, "Vzz_axis": "along c", "isotope": "197Au", "quadrupole_coupling_size_MHz": 120, "highest_NQR_line_MHz": 59.9}, "O": {"Vzz_1e21_V_per_m2": 12.7, "asymmetry": 0.31, "isotope": "17O", "quadrupole_coupling_size_MHz": 7.86, "highest_NQR_line_MHz": 2.32}}}, "ground_state": {"method": "r²SCAN", "program": "dft", "energy_above_hull_meV_per_atom": 57, "magnetic_order": "ferromagnetic"}, "notes_on_the_results": {"notes": ["By Löwdin's projections in the DFT code, Au's d orbitals hold 8.87 electrons, and dxy + dx²−y² − (dxz + dyz)/2 − dz² is −0.79, with z along the axis of Vzz. These counts move charge from anions to cations, so they compare only between sites with like neighbours, and to about 0.03 electron. A positive imbalance makes Vzz more positive, but uneven p orbitals, which aren't counted, often outweigh it.", "The gradient at Au is less sure than the known error says. Those of linear gold(I) were 11 to 38% too small, and those of square-planar gold(III) up to 1.9 mm/s off, most of all where the measured one is near zero.", "The remaining notes are on the crystal's structure and ground state.", "In r²SCAN, a gap as narrow as this crystal's is often half the real one, or less."]}, "run_times": {"this_property": ["r²SCAN single point with electric field gradients (9 atoms, 256 k-points, spin-polarised): 21 s on 4 vCPUs (Intel Xeon).", "r²SCAN single point (9 atoms, 256 k-points, spin-polarised): 47 s on 4 vCPUs (Intel Xeon).", "Together these used 4.5 vCPU-minutes."]}}